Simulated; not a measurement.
{"formula": "V2F7", "space_group": "C2/c", "property": "surface energy and band edges", "of": {"face": "(2 0 -1)", "termination": "half a plane of V, with F at 0.20 Å beneath it as cut"}, "method": {"name": "r²SCAN+U (U = 1 eV on V) on a slab", "program": "dft"}, "notes": ["The cut leaves half of one plane on each side, and a face that ends in a whole plane can have very different values.", "The cut breaks 14.1 V–F (1.74 to 1.95 Å) bonds per nm², for the two new faces together.", "In the slab, the orbitals that have a U started from the crystal's own filling. The free atoms were slightly shaken. The outer ions' other fillings weren't searched, and one may lie lower.", "The slab is bare and stoichiometric. A learned potential (PET-OMat) chose its cut and starting positions, from which r²SCAN+U relaxed it.", "The remaining notes are on the crystal's structure and ground state.", "In our tests on five chlorides and bromides, the gap in r²SCAN with a U was up to 1.5 eV too narrow. We have tested no fluoride, whose gap may be several eV too narrow.", "r²SCAN+U can choose the wrong magnetic order, or give one to a crystal that really has none.", "With a U, an order of the d orbitals can distort a crystal far more than it really does."], "caution": "Some of these results are doubtful; see the notes after them.", "structure": {"cell": {"a": 12.975, "b": 6.544, "c": 7.307, "beta": 123.98}, "sites": [["V", "4a", 0, 0, 0], ["V", "4c", 0.25, 0.25, 0], ["F", "4e", 0, 0.0992, 0.25], ["F", "8f", 0.1229, 0.2018, 0.0545], ["F", "8f", 0.1312, 0.1923, 0.6933], ["F", "8f", 0.2098, 0.4932, 0.4532]], "relaxed_in": "r²SCAN+U (U = 1 eV on V)", "starting_structure": "a calculated one from the Materials Project", "slab": {"atoms": 72, "thickness_A": 12.1, "surface_cell": {"a": 7.29, "b": 11.78, "gamma": 83.1}}}, "values": {"surface_energy_J_per_m2": null, "ionisation_energy_eV": null, "electron_affinity_eV": null}, "ground_state": {"method": "r²SCAN+U", "program": "dft", "energy_above_hull_meV_per_atom": 7, "magnetic_order": "antiferromagnetic"}, "notes_on_the_results": {"notes": ["Those differ slightly, which adds to the error of any difference between the runs, and can by itself fail a check.", "The slab, or the cell that it's set against, may not have kept the crystal's state of spins and orbitals, since the slab has under a quarter of that cell's gap. So its figures are unreliable, and none is given as a value.", "The remaining notes are on the crystal's structure and ground state.", "The crystal's relaxation began in space group Imma with 18 atoms in the primitive cell, and didn't keep that symmetry."], "on_the_method": {"known_error": "None applies, since it gives no value."}}, "run_times": {"this_property": ["The learned potential PET-OMat, first guess at the structure, which DFT may not use (18 atoms): 7 s on 4 vCPUs (AMD EPYC).", "The learned potential PET-OMat, screening and relaxations of candidate slabs, 4 runs: from 2.8 min (at most 96 atoms, 1 face) to 9.5 min (at most 96 atoms, 12 faces) on 16 vCPUs, summing to 19 min.", "r²SCAN+U single point, 29 runs (spin-polarised): from 6 s (18 atoms, 45 k-points) to 39 min (54 atoms, 64 k-points, cell with vacuum) on 16 vCPUs, summing to 2.7 h.", "r²SCAN+U relaxation in a fixed cell, 18 runs (spin-polarised): from 17 s (18 atoms, 48 k-points, 5 steps) to 16 min (72 atoms, 6 k-points, cell with vacuum, 14 steps) on 16 vCPUs, summing to 77 min.", "r²SCAN+U single point with band energies (54 atoms, 16 k-points, bands at 20 k-points, spin-polarised, cell with vacuum): 4.0 min on 16 vCPUs (Intel Xeon).", "r²SCAN+U single point with band energies (18 atoms, 30 k-points, bands at 1 k-point, spin-polarised): 26 s on 4 vCPUs (Intel Xeon).", "r²SCAN+U relaxation in a fixed cell (36 atoms, 9 k-points, spin-polarised, cell with vacuum, 15 steps): 35 min on 16 vCPUs (Intel Xeon).", "HSE06 single point with band energies (18 atoms, 30 k-points, bands at 3 k-points, spin-polarised): 55 s on 16 vCPUs (AMD EPYC).", "HSE06 single point (36 atoms, 12 k-points, spin-polarised, cell with vacuum): 3.5 h on 16 vCPUs (Intel Xeon).", "Together these used 135 vCPU-hours.", "These runs were for 7 cuts of its faces together."]}}